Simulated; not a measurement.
{"formula": "FeTe", "space_group": "P4/nmm", "property": "relaxed structure and ground state", "method": {"name": "MS2", "program": "VASP 6.6.1", "in_general": "The crystal is relaxed with density functional theory in VASP, a plane-wave PAW code, using MS2, a meta-GGA functional, with spin. DFT starts from a learned potential's guess (PET-MAD or PET-OMat) where that lies near the starting structure, and from the starting structure too where the guess goes far. A few collinear magnetic orders are tried wherever a moment survives, and the relaxation keeps the starting symmetry unless such an order lowers it. All this is at 0 K, for perfectly ordered crystals, without zero-point energy, spin–orbit coupling, a Hubbard U or long-range dispersion forces. VASP gives the energies, forces and stresses, and our own optimiser moves the atoms and the cell, with the stress corrected for the finite cutoff. In our tests, runs on one structure settled in states up to 0.17 eV per atom apart, and volumes were up to 8% too small.", "caveats": ["The ground state's runs didn't search the filling of the open d or f shell, so a state of lower energy, perhaps with a gap, may have been missed.", "In our tests on magnetic metals, MS2's runs in VASP on one structure settled in states up to 0.17 eV per atom apart.", "Real crystals have extra Fe between the layers, as in Fe₁.₀₅Te. It is left out here."]}, "caution": "Some of these results are doubtful; see the notes after them.", "structure": {"origin_choice": 2, "cell": {"a": 3.561, "c": 7.11}, "sites": [["Fe", "2a", 0.75, 0.25, 0], ["Te", "2c", 0.25, 0.25, 0.2587]], "relaxed_in": "MS2", "starting_structure": "a calculated one from the Materials Project", "before_relaxation": {"space_group": "P4/nmm", "origin_choice": 2, "cell": {"a": 3.656, "c": 6.515}, "sites": [["Fe", "2a", 0.75, 0.25, 0], ["Te", "2c", 0.25, 0.25, 0.2797]]}}, "values": {"volume_Å3_per_atom": 22.54, "density_g_per_cm3": 6.76, "formation_energy_eV_per_atom": -0.124, "band_gap_eV": 0.0, "magnetic_order": "ferromagnetic", "net_spin_moment_μB_per_formula_unit": 1.95, "largest_atomic_spin_moment_μB": 1.96}, "notes_on_the_results": {"notes": ["Relaxed FeTe: space group P4/nmm, 4 atoms in the primitive cell, 22.54 Å³ per atom, 6.76 g/cm³", "Neighbours: Fe has 4 Fe at 2.52 Å and 4 Te at 2.56 Å. Te has 4 Fe at 2.56 Å.", "The strongest bonds, judged by their lengths, form layers, and the shortest contact between those is Te–Te at 4.26 Å.", "Formation energy: −0.124 eV per atom, from ferromagnetic bcc Fe (space group Im-3m) and trigonal Te (space group P3_121).", "Magnetism: undecided, since the lowest states are too close to rank with confidence. One has opposed spins and no net moment, and the results here are for another, which is ferromagnetic, with a net moment of 1.95 μB per formula unit (μ₀M = 0.504 T). The moments within atomic spheres, whose radii are about 0.4 of each atom's shortest bond and so grow with it, are Fe 1.96, Te −0.05 μB.", "This is the lowest state found from 21 collinear starts. On the structure relaxed from parallel spins, rougher runs with fewer k-points give the states these energies in meV per Fe, by the share of Fe–Fe pairs that are opposed: parallel, 0; none at 2.52 Å and all at 7.17 Å, +3.4; 1/4 at 2.52 Å and none at 7.17 Å, +130; half at 2.52 Å and all at 7.17 Å, +131; all at 2.52 Å and all at 7.17 Å, +269. With each relaxed and with the full k-points, the best other state lies 3.5 meV per Fe higher. The list leaves out further states, from +131 up.", "Band gap (MS2): none, so it is a metal. Its electrons could fill whole bands, but these overlap the next by at least 0.92 eV. The density of states at the Fermi level, averaged over about 0.1 eV, is 0.26 per eV per atom. Its spin polarisation is 19%, in favour of the majority spin."]}, "run_times": {"this_calculation": ["VASP, MS2 single point, 22 runs (light settings): from 2.5 min (4 atoms, 75 k-points, spin-polarised) to 29 min (8 atoms, 147 k-points, spin-polarised) on 4 vCPUs (AMD EPYC), summing to 3.5 h.", "VASP, MS2 single point, 6 runs (spin-polarised, light settings): from 4.9 min (8 atoms, 144 k-points) to 29 min (16 atoms, 128 k-points) on 16 vCPUs (AMD EPYC), summing to 81 min.", "The learned potential PET-OMat, finite-difference Hessian to precondition DFT's relaxation, 10 runs: from 7 s to 10 s (both of those: 8 atoms) on 4 vCPUs, summing to 91 s.", "VASP, MS2 relaxation, 9 runs (spin-polarised): from 15 min (4 atoms, 1,296 k-points, 4 steps) to 2.7 h (8 atoms, 147 k-points, 10 steps) on 16 vCPUs, summing to 6.4 h.", "VASP, MS2 relaxation, 2 runs (4 atoms, 216 k-points): 6.2 min (3 steps) and 20 min (10 steps) on 4 vCPUs (AMD EPYC).", "VASP, MS2 single point with band energies (4 atoms, 1,296 k-points, bands at 156 k-points, spin-polarised): 12 min on 16 vCPUs (AMD EPYC).", "Together these used 142 vCPU-hours."]}}